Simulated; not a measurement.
{"formula": "K2CuSnCl5", "space_group": "Cmc2_1", "property": "Bader charges", "method": {"name": "r²SCAN+rVV10, with Bader's analysis of the density", "program": "our DFT code", "known_error": "In our tests on over 100 crystals, our DFT code's and VASP's mean charges of an element differed by 0.01 e in the median, and by about 0.3 e at most, in perchlorates, where our DFT code's match a calculation with all the electrons."}, "notes": ["Sites are numbered by element in the order of the structure's list, and are given only where an element's atoms differ by 0.05 e or more.", "A Bader charge is not an oxidation state: in a salt it's usually smaller, and in an alloy it also counts how the atoms share the space.", "Our own script averages the atoms' charges, and gives any maximum of the density on a bond between two like atoms of a non-metal or metalloid to those atoms.", "The values leave out spin–orbit coupling.", "The remaining notes are on the crystal's structure and ground state.", "r²SCAN binds monovalent Cu in halides too weakly against divalent Cu and the metal, by 0.3 to 0.5 eV for each Cu atom in our tests against measurement. So it makes the real CuCl, CuBr and CuI unstable, and halides with less Cu too stable.", "r²SCAN+rVV10 puts Cu's and Ag's filled d levels too high, so such a compound's gap is typically 1 to 2 eV too narrow, and can close.", "With spin–orbit coupling a gap in r²SCAN+rVV10 is usually too narrow, so it needn't be nearer the real one than the gap without."], "caution": "The crystal's structure or ground state is in some doubt; see the notes after the results.", "values": {"mean_charges_e": {"K": 0.86, "Cu": 0.61, "Sn": 1.3, "Cl": -0.72}, "charges_of_unlike_sites_e": {"Cl1": -0.69, "Cl2": -0.72, "Cl3": -0.73, "Cl4": -0.73, "Cl5": -0.75}, "mean_basin_volumes_Å3": {"K": 20.2, "Cu": 15.9, "Sn": 22.5, "Cl": 30.1}}, "structure": {"cell": {"a": 4.046, "b": 17.84, "c": 12.711}, "sites": [["K", "4a", 0, 0.1311, 0], ["K", "4a", 0, 0.1048, 0.3855], ["Cu", "4a", 0, 0.4794, 0.1977], ["Sn", "4a", 0, 0.1938, 0.7083], ["Cl", "4a", 0, 0.0188, 0.6174], ["Cl", "4a", 0, 0.3073, 0.055], ["Cl", "4a", 0, 0.2756, 0.3589], ["Cl", "4a", 0, 0.3392, 0.6896], ["Cl", "4a", 0, 0.5248, 0.8735]], "relaxed_in": "r²SCAN+rVV10", "starting_structure": "a calculated one from the Alexandria database"}, "ground_state": {"method": "r²SCAN+rVV10", "program": "our DFT code", "energy_above_hull_meV_per_atom": 48, "magnetic_order": "none"}, "notes_on_the_results": {"notes": ["The remaining notes are on the crystal's structure and ground state.", "The crystal's relaxation moved far from the starting structure."]}, "run_times": {"this_property": ["Our DFT code, r²SCAN+rVV10 single point with Bader charges (18 atoms, 120 k-points): 13 s on 16 vCPUs (AMD EPYC)."]}}